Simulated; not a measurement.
{"series": "Loss of CO from MoCp(CO)3Z as a neutral molecule, in the gas", "what_changes": "the ligand Z, which stays", "about": "These values are gathered from the members' own records, and the series may have further members that aren't given here. A pair of members is compared in the methods that have both. The methods disagree on it if two put it in opposite orders, each by more than any stated margin, and it's otherwise too close to tell if one is within that margin. Signs are counted likewise. A percentage is null where the mean size is within the margin. Agreement between methods doesn't show that they're right.", "quantities": [{"quantity": "the reaction's enthalpy at 298 K, in kJ/mol", "methods_and_checks": ["Single points, in Gaussian bases, on PBE0-D3(BJ) structures, with shared vibrational and spin–orbit terms. CCSD(T) is in a triple-zeta basis, with MP2's correction to quadruple zeta. A member may never have been made. The check that follows covers only the members that are marked as within it. On 25 measured binding enthalpies of neutral ligands (mostly CO on transition metals, and amines and ethers on group 13), ωB97M-V is off by a mean of 13 kJ/mol (12%), and misses the marks that were set beforehand."], "members": [{"member": "MoCpH(CO)3 (Z = H)", "note": "It's within the check. In ωB97M-V the triplet of MoCpH(CO)2 is only 12 kJ/mol higher, which is too little to be sure of its spin.", "ωB97M-V": 200.6, "PBE0-D3(BJ)": 230.3, "r²SCAN-D4": 234.9, "ωB97M(2)": 215.5, "CCSD(T)": 208.8}, {"member": "MoCpMe(CO)3 (Z = Me)", "note": "It's within the check.", "ωB97M-V": 144.1, "PBE0-D3(BJ)": 173.0, "r²SCAN-D4": 177.7, "ωB97M(2)": 154.7, "CCSD(T)": 150.9}, {"member": "MoCpEt(CO)3 (Z = Et)", "note": "It's within the check.", "ωB97M-V": 87.4, "PBE0-D3(BJ)": 111.1, "r²SCAN-D4": 120.9, "ωB97M(2)": 93.4, "CCSD(T)": 91.9}], "agreement": {"margin": 4.0, "all methods": {"on_each_member's_sign": {"agree": 3, "disagree": 0}, "on_each_pair's_order": {"agree": 3, "disagree": 0}}, "PBE0-D3(BJ) against ωB97M-V": {"on_each_member's_sign": {"agree": 3, "disagree": 0}, "on_each_pair's_order": {"agree": 3, "disagree": 0}, "mean_difference": 27.4, "mean_absolute_difference_as_percent_of_the_mean_size": 19.0, "mean_absolute_difference_in_changes_between_members_as_percent_of_their_mean_size": 5.3}, "r²SCAN-D4 against ωB97M-V": {"on_each_member's_sign": {"agree": 3, "disagree": 0}, "on_each_pair's_order": {"agree": 3, "disagree": 0}, "mean_difference": 33.8, "mean_absolute_difference_as_percent_of_the_mean_size": 23.5, "mean_absolute_difference_in_changes_between_members_as_percent_of_their_mean_size": 0.7}, "ωB97M(2) against ωB97M-V": {"on_each_member's_sign": {"agree": 3, "disagree": 0}, "on_each_pair's_order": {"agree": 3, "disagree": 0}, "mean_difference": 10.5, "mean_absolute_difference_as_percent_of_the_mean_size": 7.3, "mean_absolute_difference_in_changes_between_members_as_percent_of_their_mean_size": 7.9}, "CCSD(T) against ωB97M-V": {"on_each_member's_sign": {"agree": 3, "disagree": 0}, "on_each_pair's_order": {"agree": 3, "disagree": 0}, "mean_difference": 6.5, "mean_absolute_difference_as_percent_of_the_mean_size": 4.5, "mean_absolute_difference_in_changes_between_members_as_percent_of_their_mean_size": 3.3}}}, {"quantity": "the length of the bond that breaks, in Å", "methods_and_checks": ["Relaxed in PBE0-D3(BJ), in the DFT code. On 33 measured gas-phase bond lengths, PBE0-D3(BJ) is off by a mean of 0.009 Å (0.5%), and passes the marks that were set beforehand."], "members": [{"member": "MoCpH(CO)3 (Z = H)", "PBE0-D3(BJ)": 1.976}, {"member": "MoCpMe(CO)3 (Z = Me)", "PBE0-D3(BJ)": 1.973}, {"member": "MoCpEt(CO)3 (Z = Et)", "PBE0-D3(BJ)": 1.968}]}]}